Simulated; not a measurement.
{"formula": "VWCr2", "space_group": "P4/mmm", "property": "magnetic moments under pressure", "method": {"name": "r²SCAN, from cells of slightly less and more volume with the shape and atoms relaxed, at 0 K", "program": "dft", "known_error": "In our tests of r²SCAN on three strongly magnetic metals, the net moment's fall with pressure was within 12% of the measured one in two of them, but three times too small in YFe₂, and in 29 crystals whose d ln m/d ln V was 1 or more, another meta-GGA found no magnetic order in half, and typically differed by a factor of two in the rest."}, "notes": ["r²SCAN can give V, Cr or Mn moments that are too large, or that the real metal lacks, and may then make it far too soft. In one test, on ten metals in which a third or more of the atoms were of those elements and had at least 1 μB, three bulk moduli were 24 to 43% below the measured ones, and the rest within 18%.", "The values leave out spin–orbit coupling.", "The remaining notes are on the crystal's structure and ground state.", "r²SCAN puts the magnetic metals Cr, Fe and Co too low in energy beside many of their compounds, so one that has been made can seem unstable, most of all where that element is among its competing phases.", "r²SCAN can give a metal moments that are too large, or that the real one lacks, and can choose the wrong order."], "values": {"log_moment_slope_with_log_volume": 5.76, "hydrostatic_bulk_modulus_GPa": 196}, "structure": {"cell": {"a": 4.209, "c": 2.982}, "sites": [["V", "1a", 0, 0, 0], ["W", "1c", 0.5, 0.5, 0], ["Cr", "2e", 0, 0.5, 0.5]], "relaxed_in": "r²SCAN", "starting_structure": "a calculated one from the Alexandria database"}, "ground_state": {"method": "r²SCAN", "program": "dft", "energy_above_hull_meV_per_atom": 100, "magnetic_order": "ferrimagnetic"}, "notes_on_the_results": {"notes": ["With 2% less and more volume (steps of 0.02 in ln V), and the shape and atoms relaxed, in the same magnetic order, the pressure changes by +4.13 and −3.71 GPa, which is a bulk modulus of 196 GPa. Each 1% of volume changes a by 0.34% and c by 0.32%.", "The integral of the spin density's size, which is 1.03 μB per atom, changes by −11.73% when squeezed and by +11.30% when stretched, so d ln m/d ln V is 5.76. The net moment changes by −0.032 and +0.021 μB per formula unit."]}, "run_times": {"this_property": ["r²SCAN relaxation in a fixed cell, 5 runs (4 atoms, 3,872 k-points, spin-polarised, 1 step): 14 to 22 s each on 16 vCPUs (Intel Xeon), summing to 88 s."]}}